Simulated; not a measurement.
{"formula": "(NH4)2HPO3·H2O", "space_group": "P2_1/c", "property": "effective masses", "method": {"name": "r²SCAN+rVV10 without spin–orbit coupling or phonons, as the bare bands' conductivity masses, averaged over each edge's carriers at 300 K", "program": "The DFT code and BoltzTraP2 26.3.1"}, "notes": ["A carrier's mass is the harmonic mean over directions.", "The distance to the next band is the least at one k-point, among the states within 0.1 eV of the edge.", "A density-of-states mass gives the effective density of states at 300 K, and can lie under the conductivity mass where a band isn't parabolic.", "Values are capped at 50 mₑ. A heavier mass is only rough, and the interpolation's noise can make it far too light.", "Coordinates of k are in the reciprocal axes of the conventional cell.", "The remaining notes are on the crystal's structure and ground state.", "In a crystal of molecules, the gap in r²SCAN+rVV10 was typically 35 to 45% narrower than by G₀W₀ in our tests."], "caution": "Some of these results are doubtful; see the notes after them.", "values": {"electron_mass_mₑ": 1.1, "electron_masses_by_direction_mₑ": {"along a": 0.74, "normal to the ab plane": 1.0, "along b": 1.9}, "electron_density_of_states_mass_mₑ": 1.1, "effective_density_of_conduction_states_at_300_K_per_cm3": 3e+19, "conduction_bottom_at": "Γ", "distance_to_the_next_conduction_band_eV": 0.3, "hole_mass_mₑ": 45, "hole_masses_by_direction_mₑ": {"along a": 31, "along b": 36, "normal to the ab plane": "over 50"}, "hole_density_of_states_mass_mₑ": 26, "effective_density_of_valence_states_at_300_K_per_cm3": 3.4e+21, "valence_top_at": "near k = (0.35, 0, −0.05)", "distance_to_the_next_valence_band_eV": 0.0}, "structure": {"cell": {"a": 6.231, "b": 8.081, "c": 12.545, "beta": 99.61}, "sites": [["N", "4e", 0.181, 0.1933, 0.351], ["N", "4e", 0.2244, 0.6836, 0.4035], ["H", "4e", 0.044, 0.1213, 0.3245], ["H", "4e", 0.0671, 0.7212, 0.4082], ["H", "4e", 0.1756, 0.199, 0.8058], ["H", "4e", 0.1898, 0.2187, 0.4329], ["H", "4e", 0.2207, 0.5957, 0.3433], ["H", "4e", 0.2402, 0.56, 0.0512], ["H", "4e", 0.2941, 0.6359, 0.4778], ["H", "4e", 0.3152, 0.0726, 0.0999], ["H", "4e", 0.3127, 0.1197, 0.3413], ["H", "4e", 0.3157, 0.7173, 0.8825], ["H", "4e", 0.3976, 0.5617, 0.6859], ["P", "4e", 0.2869, 0.0661, 0.6301], ["O", "4e", 0.1579, 0.0225, 0.7197], ["O", "4e", 0.207, 0.2276, 0.5734], ["O", "4e", 0.3652, 0.5426, 0.6078], ["O", "4e", 0.4676, 0.5633, 0.8317]], "relaxed_in": "r²SCAN+rVV10", "starting_structure": "a calculated one from the Materials Project"}, "ground_state": {"method": "r²SCAN+rVV10", "program": "dft", "energy_above_hull_meV_per_atom": 16, "magnetic_order": "none"}, "notes_on_the_results": {"notes": ["Holes, whose edge lies at a point near k = (0.35, 0, −0.05): 30.6 mₑ along a, 35.6 along b and 170 normal to the ab plane, with a harmonic mean of 45.1. Their density-of-states mass, with all bands and valleys, is 26.3 mₑ. At the edge's own wavevector, the next band lies 0.01 eV lower. Among the states within 0.1 eV of the edge, that vertical distance falls to zero."], "on_the_method": {"known_error": "We have no test on crystals of molecules or on bands as narrow as its holes', whose masses depend strongly on the functional, and whose real carriers often hop as small polarons."}}, "run_times": {"this_property": ["r²SCAN+rVV10 single point with band energies, 7 runs (72 atoms, 16 k-points): from 8 s (bands at 1 k-point) to 50 s (bands at 320 k-points) on 16 vCPUs (AMD EPYC), summing to 3.7 min.", "BoltzTraP2, band interpolation and Boltzmann transport (72 atoms, 6 bands, 474 irreducible k-points): 18 s on 4 vCPUs (AMD EPYC).", "Together these used 60 vCPU-minutes."]}}